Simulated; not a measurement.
{"formula": "CuZn2InS4", "space_group": "I-42m", "property": "point defect", "of": {"defect": "In vacancy"}, "method": {"name": "HSE06 supercell at one k-point, with the atoms held where r²SCAN left them after a search in PBEsol, and corrected for its size", "program": "VASP 6.6.1, with our DFT code for the band gap and the permittivities, our DFT code for the step to the valence-band top, and pydefect 0.10.1 for the correction", "known_error": "This sort of defect wasn't checked systematically, but donors' levels deeper than 0.1 eV were 0.3 eV from measured ones on average, and anion vacancies' 0.5 eV. Any check of this hybrid's levels against measurement, here or in the notes, used r²SCAN's step from the supercell's highest filled level to the valence-band top. None was repeated with the hybrid's own step, which is used here. That step is calculated in our DFT code, and is taken to be the same in VASP."}, "notes": ["Charges from +3 to −3 were calculated, in a supercell of 48 atoms whose images lie 10.2 Å apart. There, at one mean-value k-point, away from Γ, VASP relaxed 33 defect structures with PBEsol, and then, with r²SCAN, the best at each charge that the defect held. A relaxation stops, often at its first step in the second functional, once it is predicted to gain under 4 meV more in the first or 8 meV in the second, and that gain is counted. One that runs out of steps may have up to 50 meV left. The size correction (after Kumagai and Oba) uses a static permittivity of 9.5 to 9.8 by axis.", "At a charge of −1 or above, the vacancy's holes can bond the anions around it in many ways. So further starting structures brought those anions together, or moved one towards the empty site. The most promising new structures, if any, were also relaxed in r²SCAN, and count where it finds them clearly lower. A still lower one isn't ruled out.", "Only the nearest neighbours are listed, so longer bonds may be left out.", "The remaining notes are on the crystal's structure and ground state.", "r²SCAN puts Cu's and Ag's filled d levels too high, so such a compound's gap is typically 0.6 to 1.1 eV too narrow, and can close."], "caution": "Some of these results are doubtful; see the notes after them.", "structure": {"cell": {"a": 5.454, "c": 10.958}, "sites": [["Cu", "2a", 0, 0, 0], ["Zn", "4d", 0, 0.5, 0.25], ["In", "2b", 0, 0, 0.5], ["S", "8i", 0.2362, 0.2362, 0.1286]], "relaxed_in": "r²SCAN", "starting_structure": "a calculated one from the Materials Project"}, "values": {"host_band_gap_eV": 2.04, "stable_charges": null, "transition_levels": [{"charges": "+2/0", "above_valence_band_eV": null, "below_conduction_band_eV": null}, {"charges": "0/-1", "above_valence_band_eV": null, "below_conduction_band_eV": null}, {"charges": "-1/-2", "above_valence_band_eV": 1.07, "below_conduction_band_eV": 0.97}, {"charges": "-2/-3", "above_valence_band_eV": 1.41, "below_conduction_band_eV": 0.63}]}, "ground_state": {"method": "r²SCAN", "program": "our DFT code", "energy_above_hull_meV_per_atom": 5, "magnetic_order": "none"}, "notes_on_the_results": {"notes": ["VASP then ran HSE06 on eight of the defect's structures and on the perfect cell, with the atoms held. Those are the states that were stable in r²SCAN or might become so, and the hybrid hasn't tested any other charge. The valence-band top is the perfect cell's highest level, moved by HSE06's own step from its k-point to the true top, and the gap of 2.0 eV is HSE06's by our DFT code. The step from the perfect cell's highest filled level to the valence-band top is 0.26 eV, by two HSE06 runs in our DFT code on r²SCAN's structures: the perfect supercell at its one k-point, and the crystal's own cell on a k-mesh. Having only one k-point shifts that level, usually downwards through the exact exchange, and counting the step from it cancels that error.", "The study in r²SCAN has these doubts. The closed shell at a charge of +1 came out unstable beside a stable open one, from whose structure it wasn't started. So a lower form or spin of it may have been missed, and its energy and levels aren't settled. With the Fermi level at the conduction-band bottom, Zn on In's site and a distant vacancy of Zn together cost 1.7 eV less, so there this vacancy may turn into such a pair. The hybrid ran only on its structures, so a level beside a charge of +1 isn't settled here either.", "A hybrid can put a charge's structures and spins in another order than r²SCAN does, and tends to favour bonds between anions. So any other one that r²SCAN had relaxed was to be repeated too, if by r²SCAN's differences of energy it would come within 0.2 eV of being stable in HSE06, or within 0.8 eV where it has more such bonds than r²SCAN's choice. That added two runs, at a charge of +3 and −1. For the charge of −1, a state with one more such bond and no unpaired electron lies 0.10 eV below the first one that HSE06 ran, and takes its place. r²SCAN had put it 0.76 eV above its own choice.", "The level (−1/−2) lies 1.07 eV above the valence-band top and 0.97 eV below the conduction-band bottom. (−2/−3) lies 1.41 eV above the valence-band top and 0.63 eV below the conduction-band bottom.", "At a charge of −3, its 4 nearest S (at first 2.48 Å away) move about 0.15 Å inwards. At a charge of −2, with one unpaired electron and 79% of the atoms' spin on two Cu and two S, its 4 nearest S (at first 2.48 Å away) move about 0.15 Å inwards. At a charge of −1, one S atom nearby moves 1.0 Å towards the site, and then has 1 S at 2.12 Å and 2 Zn at 2.38 Å, while one other S atom moves 0.9 Å towards the site. At a charge of 0, with one unpaired electron and 82% of the atoms' spin on two Cu and two S, one S atom nearby moves 1.0 Å towards the site, and then has 1 S at 2.13 Å and 2 Zn at 2.38 Å, while one other S atom moves 0.9 Å towards the site. At a charge of +2, with one unpaired electron and 67% of the atoms' spin on one S and one Cu, one S atom nearby moves 2.4 Å, into the empty site, and then has 2 S at 2.13 Å.", "Separate calculations, on this crystal or similar ones, suggest that, at a charge of 0, −1, −2 or −3, the vacancy may have a lower structure than this search found, in which an atom of another element has left its own site for the empty one. So the values that this is estimated to change most aren't given, and others may be off by some tenths of an eV. The other values and notes are for the structures that were found, which may persist behind a barrier that wasn't calculated."]}, "run_times": {"this_property": ["Our DFT code, r²SCAN single point (8 atoms, 75 k-points): 5 s on 4 vCPUs (Intel Xeon 6975P-C).", "Our DFT code, HSE06 single point (8 atoms, 5×5×5 k-mesh): 33 s on 16 vCPUs (AMD EPYC).", "Our DFT code, r²SCAN single point with band energies (8 atoms, 147 k-points, bands at 4 k-points): 5 s on 4 vCPUs (Intel Xeon 6975P-C).", "Our DFT code, r²SCAN DFPT Γ-point phonons, permittivity and Born charges with their ground state (8 atoms, 147 k-points, further k-points of its own for the field's response): 79 s on 4 vCPUs (Intel Xeon 6975P-C).", "pydefect, finite-size charge corrections, 56 runs: 2 to 4 s each on 4 vCPUs, summing to 2.0 min.", "Our DFT code, HSE06 single point of the perfect supercell for the step to the valence-band top (48 atoms, 1 k-point): 30 s on 16 vCPUs (Intel Xeon).", "Our DFT code, HSE06 single point with band edges for the step to the valence-band top (8 atoms, 125 k-points): 21 s on 16 vCPUs (Intel Xeon).", "Its runs, timed or not, include those on the perfect crystal, and the semilocal search for the defect's structures."]}}